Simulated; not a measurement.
{"formula": "TiOCl", "space_group": "Pmmn", "property": "the elastic constants, and the bulk, shear and Young's moduli, in a hybrid", "method": {"name": "small strains in a hybrid, starting from the crystal as relaxed in r²SCAN0", "program": "dft", "run_in": "r²SCAN0", "as_run": ["The DFT code strained the relaxed crystal in r²SCAN0. Its stresses aren't corrected for its coarse k-mesh, since we make no such correction for a magnetic insulator."], "by_quantity": ["bulk modulus: r²SCAN0, Hill's mean"], "in_general": "The crystal is strained slightly along each independent direction, in the hybrid that relaxed it and its own magnetic order. Each cell's atoms are relaxed on a coarse k-mesh, and r²SCAN's change of stress on a fine one corrects for that, except in a magnetic or correlated insulator, or where a strain nearly closes r²SCAN's gap. The moduli are Hill's means at 0 K. The DFT code relaxes the crystal and each strained cell's atoms, and gives the stresses. Our own scripts combine them and fit the constants."}, "notes": ["The DFT code strained the relaxed crystal in r²SCAN0. Its stresses aren't corrected for its coarse k-mesh, since we make no such correction for a magnetic insulator."], "caution": "Some of these results are doubtful; see the notes after them.", "structure": {"origin_choice": 2, "cell": {"a": 3.407, "b": 3.76, "c": 8.285}, "sites": [["Ti", "2a", 0.25, 0.25, 0.1143], ["O", "2b", 0.25, 0.75, 0.0515], ["Cl", "2b", 0.25, 0.75, 0.6801]], "relaxed_in": "r²SCAN0", "starting_structure": "a measured one from the Crystallography Open Database"}, "values": {"bulk_modulus_in_GPa": 31, "shear_modulus_in_GPa": 22, "Young's_modulus_in_GPa": 53}, "notes_on_the_results": {"notes": ["Elastic constants in GPa (atoms relaxed under strains of about 1%, x along a and y in the plane of a and b, averaged over magnetic domains): C₁₁ = 110, C₁₂ = 31.8, C₁₃ = 7.0, C₂₂ = 218, C₂₃ = 5.9, C₃₃ = 13.9, C₄₄ = 5.5, C₅₅ = 6.7, C₆₆ = 54.8.", "A polycrystal, by Hill's mean: bulk modulus 30.6 GPa, shear modulus 21.8 GPa, Young's modulus 52.8 GPa, Poisson's ratio 0.21. The crystal is so anisotropic that the mean is only a rough guide, since Reuss's and Voigt's bounds put the bulk modulus between 13.3 and 47.9 GPa and the shear modulus between 10.4 and 33.2 GPa."]}, "run_times": {"this_calculation": ["r²SCAN0 relaxation in a fixed cell for the elastic constants, 9 runs (12 atoms, 36 k-points, spin-polarised): from 18 s (1 step) to 99 s (5 steps) on 16 vCPUs (AMD EPYC), summing to 7.8 min."]}}